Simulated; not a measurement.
{"formula": "Tl2Te3", "space_group": "Cc", "property": "relaxed structure and ground state", "method": {"name": "PBE0", "program": "dft", "in_general": "The crystal is relaxed with density functional theory in a plane-wave PAW code, using PBE0, a hybrid functional with a quarter of exact exchange, with spin. DFT starts from a learned potential's guess (PET-MAD or PET-OMat) where that lies near the starting structure, and from the starting structure too where the guess goes far. A few collinear magnetic orders are tried wherever a moment survives, and the relaxation keeps the starting symmetry unless such an order lowers it. All this is at 0 K, for perfectly ordered crystals, without zero-point energy, spin–orbit coupling, a Hubbard U or long-range dispersion forces. Here r²SCAN relaxes each crystal first and searches its magnetic orders. PBE0 then relaxes it again on a coarser k-mesh, and its energy is corrected to the usual mesh by the change that r²SCAN shows between the two. In HSE06, where we tested it, that leaves an error of about 2 meV per atom in an insulator, and up to 20 in a metal. Where both functionals give a crystal no moments and a gap of over 0.15 eV, and r²SCAN shows that the coarser mesh displaces its structure, that is corrected in the same way.", "caveats": ["Spin–orbit coupling, which is left out, may narrow this gap. In our tests on 202 insulators with thallium, pooled over methods from PBE and r²SCAN to hybrids and G₀W₀, it took 0.15 eV off the gap in the median, and up to 1.0."]}, "values": {"volume_Å3_per_atom": 37.22, "density_g_per_cm3": 7.06, "formation_energy_eV_per_atom": -0.206, "band_gap_eV": 1.53, "least_direct_gap_eV": 1.86, "magnetic_order": "none"}, "structure": {"cell": {"a": 12.109, "b": 6.847, "c": 10.589, "beta": 122.01}, "sites": [["Tl", "4a", 0, -0.0116, 0], ["Tl", "4a", 0.0758, 0.4188, 0.7625], ["Te", "4a", 0.2788, 0.2393, 0.5421], ["Te", "4a", 0.2933, 0.3623, 0.1455], ["Te", "4a", 0.3269, 0.0527, 0.7992]], "relaxed_in": "PBE0", "starting_structure": "a calculated one from the Materials Project", "before_relaxation": {"space_group": "Cc", "cell": {"a": 12.097, "b": 6.817, "c": 10.457, "beta": 122.33}, "sites": [["Tl", "4a", 0, 0.005, 0], ["Tl", "4a", 0.0784, 0.4161, 0.7489], ["Te", "4a", 0.2714, 0.2302, 0.5261], ["Te", "4a", 0.2907, 0.3603, 0.1401], ["Te", "4a", 0.3293, 0.0441, 0.7971]]}}, "notes_on_the_results": {"notes": ["Relaxed Tl₂Te₃: space group Cc, 10 atoms in the primitive cell, 37.22 Å³ per atom, 7.06 g/cm³", "Neighbours: Tl1 has 7 Te at 3.38 to 3.97 Å and 1 Tl at 3.69 Å [2 more Te at 4.37 to 4.45 Å]. Tl2 has 7 Te at 3.36 to 3.80 Å and 1 Tl at 3.69 Å [1 more Te at 4.19 Å]. Te1 has 2 Te at 2.77 and 2.91 Å (97° apart) and 4 Tl at 3.48 to 3.78 Å. Te2 has 2 Te at 2.91 and 3.19 Å and 6 Tl at 3.38 to 3.97 Å. Te3 has 2 Te at 2.77 and 3.19 Å and 4 Tl at 3.36 to 3.80 Å.", "DFT ends in this structure both from the starting structure and from a learned potential's guess.", "Formation energy: −0.206 eV per atom, from hcp Tl (space group P6_3/mmc) and trigonal Te (space group P3_121).", "Magnetism: no moments.", "r²SCAN had relaxed the crystal to 36.59 Å³ per atom.", "Band gap (PBE0): 1.53 eV, indirect, from a point near k = (0.42, 0, −0.53) to a point near k = (0, 0.42, 0). The least direct gap is 1.86 eV, at a point near k = (0.02, 0.54, −0.01). Spin–orbit coupling, which is left out, may narrow this gap. In our tests on 202 insulators with thallium, pooled over methods from PBE and r²SCAN to hybrids and G₀W₀, it took 0.15 eV off the gap in the median, and up to 1.0. On this structure r²SCAN's gap is 0.72 eV, and its least direct gap is 0.92 eV. Here k is in the reciprocal axes of the conventional cell."]}, "run_times": {"this_calculation": ["r²SCAN single point, 4 runs (10 atoms): from 8 s (30 k-points) to 20 s (144 k-points) on 4 vCPUs (AMD EPYC), summing to 67 s.", "r²SCAN relaxation, 4 runs (10 atoms): from 5 s (36 k-points, 2 steps) to 46 s (63 k-points, 11 steps) on 16 vCPUs, summing to 68 s.", "PBE0 relaxation (10 atoms, 30 k-points, 7 steps): 4.0 min on 16 vCPUs (Intel Xeon).", "r²SCAN single point with band energies, 2 runs (10 atoms, 60 k-points): 16 s (bands at 115 k-points) and 20 s (bands at 54 k-points) on 16 vCPUs.", "r²SCAN single point with band energies (10 atoms, 60 k-points, bands at 30 k-points): 17 s on 4 vCPUs (AMD EPYC).", "PBE0 single point (10 atoms, 48 k-points): 66 s on 16 vCPUs (Intel Xeon).", "PBE0 single point with band energies (10 atoms, 48 k-points, bands at 6 k-points): 2.2 min on 16 vCPUs (Intel Xeon).", "Together these used 2.5 vCPU-hours."]}}